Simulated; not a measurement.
{"formula": "Sb8Se9S3", "space_group": "P-1", "property": "point defect", "of": {"defect": "Se vacancy", "site": ["Se", "2i", 0.0241, 0.306, 0.7915]}, "method": {"name": "HSE06 supercell at one k-point, with the atoms held where r²SCAN+rVV10 left them after a search in PBEsol, and corrected for its size", "program": "VASP 6.6.1, with our DFT code for the band gap and the permittivities, and pydefect 0.10.1 for the correction", "known_error": "Seven anion vacancies' levels were 0.5 eV from measured ones on average."}, "notes": ["The remaining notes are on the crystal's structure and ground state.", "Without spin–orbit coupling, a narrow gap in r²SCAN+rVV10 of a compound of Sb, Te, Hg or Tl can be too wide as well as too narrow."], "caution": "Some of these results are doubtful; see the notes after them.", "structure": {"cell": {"a": 7.898, "b": 11.54, "c": 12.559, "alpha": 90.37, "beta": 108.2, "gamma": 90.02}, "sites": [["Sb", "2i", 0.0493, 0.0288, 0.3581], ["Sb", "2i", 0.1053, 0.171, 0.9699], ["Sb", "2i", 0.1381, 0.6721, 0.5292], ["Sb", "2i", 0.1985, 0.5413, 0.1464], ["Sb", "2i", 0.3139, 0.4683, 0.8601], ["Sb", "2i", 0.3562, 0.3255, 0.4668], ["Sb", "2i", 0.3852, 0.8298, 0.0282], ["Sb", "2i", 0.4452, 0.9642, 0.6465], ["Se", "2i", 0.0241, 0.306, 0.7915], ["Se", "2i", 0.0596, 0.4459, 0.3689], ["Se", "2i", 0.098, 0.6306, 0.9469], ["Se", "2i", 0.2277, 0.8086, 0.7103], ["Se", "2i", 0.2669, 0.1867, 0.2876], ["Se", "2i", 0.3109, 0.0521, 0.8715], ["Se", "2i", 0.3503, 0.8682, 0.4486], ["Se", "2i", 0.4382, 0.5566, 0.6272], ["Se", "2i", 0.4806, 0.6962, 0.2111], ["S", "2i", 0.1478, 0.1194, 0.5452], ["S", "2i", 0.1834, 0.9383, 0.1169], ["S", "2i", 0.3996, 0.382, 0.0477]], "relaxed_in": "r²SCAN+rVV10", "starting_structure": "an ordered model of a disordered alloy, made by putting other elements into a structure from the Materials Project or the Crystallography Open Database and relaxing it with the learned potential PET-OMat"}, "values": {"host_band_gap_eV": 1.49, "stable_charges": [2, 0], "further_charges_may_be_stable": true, "transition_levels": [{"charges": "+2/0", "above_valence_band_eV": 0.9, "below_conduction_band_eV": 0.58}]}, "ground_state": {"method": "r²SCAN+rVV10", "program": "our DFT code", "energy_above_hull_meV_per_atom": 3, "magnetic_order": "none"}, "notes_on_the_results": {"notes": ["Charges from +2 to 0 were calculated, in a supercell of 80 atoms whose images lie 12.6 Å apart. There, at one mean-value k-point, away from Γ, VASP relaxed nine defect structures with PBEsol, and then, with r²SCAN+rVV10, the best at each charge that the defect held. A relaxation stops, often at its first step in the second functional, once it is predicted to gain under 4 meV more in the first or 8 meV in the second, and that gain is counted. One that runs out of steps may have up to 50 meV left. The size correction (after Kumagai and Oba) uses a static permittivity taken as 12 to 95 by axis. In our DFT code's perturbation theory with r²SCAN a polar vibration is too near zero in frequency to fix the permittivity, and that vibration is taken as real and very soft. Of three sites it is on the one that is lowest at a charge of +2, by 0.22 and 0.44 eV in PBEsol. Its other charges were started only there, and on another site its levels may differ. Of the nine sites that Se has, only three were calculated.", "VASP then ran HSE06 on four of the defect's structures and on the perfect cell, with the atoms held. Those are the states that were stable in r²SCAN or might become so, and the hybrid hasn't tested any other charge. The valence-band top is the perfect cell's highest level, moved by r²SCAN's step from its k-point to the true top, and the gap of 1.5 eV is HSE06's by our DFT code. These values leave out spin–orbit coupling, which narrows the ground state's gap by 0.05 eV.", "As the Fermi level rises through the gap, the defect's charge goes from +2 to 0. (+2/0) lies 0.90 eV above the valence-band top and 0.58 eV below the conduction-band bottom. It takes more than one electron at once (negative U), and there the charge +1 lies 0.53 eV higher. No negative state was found to be stable in the gap.", "Counting from the valence-band top, the study from r²SCAN+rVV10's energies, in the same gap, has (+2/0) at 0.81 eV.", "At a charge of +2, its 3 nearest Sb (at first 2.65 to 2.87 Å away) move by 0.2 to 0.6 Å outwards. At a charge of 0, its 3 nearest Sb (at first 2.65 to 2.87 Å away) move by up to 0.2 Å outwards and 0.5 Å inwards.", "No run was made at a negative charge, since the search stops where PBEsol shows no level of the defect's own for more electrons, so such a state isn't ruled out."]}, "run_times": {"this_property": ["Our DFT code, r²SCAN single point, 2 runs (40 atoms): 44 s (12 k-points) and 79 s (40 k-points) on 4 vCPUs.", "Our DFT code, r²SCAN single point with band energies, 4 runs (40 atoms): from 21 s (20 k-points, bands at 4 k-points) to 71 s (12 k-points, bands at 29 k-points) on 16 vCPUs, summing to 3.0 min.", "Our DFT code, r²SCAN single point with band energies (40 atoms, 12 k-points, bands at 15 k-points): 45 s on 4 vCPUs (AMD EPYC 9R45).", "Our DFT code, HSE06 single point with band energies (40 atoms, 6 k-points, bands at 4 k-points): 9.2 min on 32 vCPUs (AMD EPYC).", "Our DFT code, r²SCAN DFPT Γ-point phonons, permittivity and Born charges with their ground state (40 atoms, 24 k-points, further k-points of its own for the field's response): 30 min on 16 vCPUs (AMD EPYC).", "Our DFT code, r²SCAN DFPT Γ-point phonons with their ground state (40 atoms, 84 k-points): 38 min on 16 vCPUs (AMD EPYC).", "pydefect, finite-size charge corrections, 14 runs: 2 to 6 s each on 4 vCPUs, summing to 41 s.", "Its runs, timed or not, include those on the perfect crystal, and the semilocal search for the defect's structures."]}}